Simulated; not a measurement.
{"formula": "InAlSb2", "space_group": "P-4m2", "property": "barrier to an ion's migration", "of": {"ion": "Al", "charge": 3, "mechanism": "vacancy", "path": "the easiest"}, "method": {"name": "r²SCAN+rVV10 in a supercell, on paths from nudged elastic bands in the learned potential PET-MAD", "program": "The DFT code, with UPET 0.3.1 and ASE 3.30 for the paths", "known_error": ""}, "notes": ["The barrier is the least energy, above the lowest form of one isolated vacancy, at which the hops that were found join into an endless path. The energy to make the vacancy, its binding to other defects, and zero-point motion are left out.", "The supercell has 64 atoms and repeats every 12.7 Å, with the crystal's lattice held. The vacancy is made by removing Al³⁺, against a uniform background charge, so no polaron goes with it. A real vacancy may take a lower charge than that.", "The potential's own figures and the size corrections come from structures that the learned potential PET-MAD relaxed and DFT didn't. The potential was trained on r²SCAN, and has no notion of charge.", "Each energy has its own size correction, for the strain between the defect and its periodic copies, which the potential finds in a cell of 256 atoms. By a sum over point charges, the charge's interaction with its copies makes the barrier too high by about 0.8 eV divided by the static permittivity, which wasn't calculated.", "The search follows a limited number of forms and hops, and can miss a lower path.", "Fixed settings of the search for hops, unless a run says otherwise: BFGS relaxes the defect's forms to 0.015 eV/Å or for 150 steps, whichever comes first. Each hop is first relaxed halfway along, in up to 5 of the roomiest ways past the atoms in between. Only hops that may bear on a barrier, and a few more, get a band, by one of those ways. Another way gets one only if its middle lies below that band's top, so a lower way can be missed. A band starts with 5 to 9 images between its ends, and has springs of 1 eV/Å² and the improved tangent. FIRE moves it to 0.3 eV/Å or for 25 steps, and then, with its top image climbing and looser limits for the others, to 0.04 eV/Å or for 80 steps. A band that passes a resting place is split there. A top image that hasn't settled is then moved on its own, by BFGS. A hop is given up if its ends relax to other places, if over 0.12 eV/Å is left on its top image, or if an atom jumps over 2.2 Å between images. In a larger cell BFGS relaxes each form and saddle to 0.01 eV/Å or for 110 steps, with a saddle kept from moving along its unstable mode, or along its band if none is found. It counts as lost there if its fastest atom's distance to one of its 4 nearest neighbours changes by over 0.3 Å. Any band still running 120 minutes into the search is stopped, and so is any relaxation at 180 minutes.", "Fixed settings of the denser bands in PET-MAD: up to 12 hops that still have no saddle, and may decide the easiest path or the barrier that was asked for, get such bands from two starts, and keep the lower. Those have 7 to 35 images between their ends, whatever number the run has set, and springs of 5 eV/Å². FIRE moves them whole for up to 250 steps, and only then do their top images climb, by BFGS. They are given up 220 minutes into the search, and in this potential the search's other two limits on time are 180 minutes longer than usual.", "Fixed settings of DFT's correction of a hop: it takes up to 10 quasi-Newton steps, which start from the potential's force constants and move no atom over 0.2 Å. They end once the next is predicted to change the energy by under 0.02 eV, or 0.06 after the last that is allowed, and that change is added. A saddle whose first forces reach 0.15 eV/Å (rms) is also tested by a step off it, if any step is left.", "The values leave out spin–orbit coupling.", "The remaining notes are on the crystal's structure and ground state.", "Without spin–orbit coupling, a narrow gap in r²SCAN+rVV10 of a compound of Sb, Te, Hg or Tl can be too wide as well as too narrow.", "With spin–orbit coupling a gap in r²SCAN+rVV10 is usually too narrow, so it needn't be nearer the real one than the gap without."], "structure": {"cell": {"a": 4.476, "c": 6.34}, "sites": [["In", "1a", 0, 0, 0], ["Al", "1c", 0.5, 0.5, 0.5], ["Sb", "2g", 0, 0.5, 0.2669]], "relaxed_in": "r²SCAN+rVV10", "starting_structure": "a calculated one from the Materials Project"}, "values": {"barrier_eV": 1.8, "path_crosses_the_crystal": "in the ab plane", "hops_calculated_in_DFT": [{"between": "two Al sites", "length_Å": 4.48, "direction": "along a", "saddle_above_the_lowest_form_eV": 1.8}], "neighbours_of_the_moving_ion": {"at_the_limiting_saddle": "3 Sb at 2.58 to 2.79 Å, 2 more Sb at 3.40 to 3.44 Å and 2 In at 3.63 Å", "nearest_other_atom_there": "Sb at 4.16 Å", "nearest_Sb_there_had_they_not_moved": "2.22 to 2.92 Å", "nearest_Sb_when_it_is_on_its_lattice_site": "4 at 2.68 Å"}, "size_correction_in_the_barrier_eV": -0.09, "by_the_learned_potential_alone": {"barrier_eV": 1.54, "energies_along_the_limiting_hop_without_size_correction_eV": [0.0, 0.09, 0.3, 0.82, 1.37, 1.61, 1.62, 1.49, 0.73, 0.19, 0.0], "limiting_hop_bows_by_Å": 0.8}}, "ground_state": {"method": "r²SCAN+rVV10", "program": "dft", "energy_above_hull_meV_per_atom": 8, "magnetic_order": "none"}, "notes_on_the_results": {"notes": ["On the potential's vacancy and saddle, r²SCAN+rVV10 found forces of 0.18 eV/Å (rms). Relaxing them in r²SCAN+rVV10 moved atoms by up to 0.49 Å. That took 1 step for the vacancy and 3 steps for the saddle.", "Of 5 candidate hops, the potential has a finished band for 4. With no correction for the cell's size, it has the limiting hop's top at 1.62 eV. The lowest hops that this calculation left to the potential are one of 6.33 Å along ⟨110⟩, with its top at 2.35 eV; one of 7.76 Å along ⟨101⟩, at 3.54 eV; one of 8.96 Å along ⟨111⟩, at 3.72 eV by a path that bows 2.4 Å. Those with no finished band include one of 6.34 Å along c, whose roughly relaxed middle lies at 2.92 eV.", "Joining hops into one network in all three directions takes 2.71 eV, by a calculation that rests partly on structures which only the potential relaxed. The 2.71 eV is by Al's own sites alone, and a path by way of In's is probably lower.", "In the supercell the potential has 1.62 eV for the saddle that limits its own easiest path, and on the same structures, with no atom moved, a second potential, PET-OMat, has 1.47 eV.", "The remaining notes are on the crystal's structure and ground state.", "The crystal lies 8 meV per atom above another structure of this formula, one from Alexandria in space group I-42d."]}, "run_times": {"this_property": ["The learned potential PET-MAD, relaxations and nudged elastic bands for a vacancy's hops, then single points of the smaller cell in PET-OMat (63 atoms, at least 4 paths, minima and saddles relaxed again with 255 atoms): 7.7 min on 16 vCPUs (Intel Xeon).", "The learned potential PET-MAD, finite-difference Hessian to precondition DFT's steps, 2 runs (63 atoms): 36 to 60 s each on 4 vCPUs.", "r²SCAN+rVV10 single point, 7 runs (63 atoms, 1 k-point, charged cell): 9 to 17 s each on 16 vCPUs (AMD EPYC), summing to 96 s.", "Together these used 2.6 vCPU-hours."]}}